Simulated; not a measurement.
{"formula": "TiPtSn", "space_group": "F-43m", "property": "surface energy and band edges", "of": {"face": "(1 0 0)", "termination": "half a plane of Pt, with TiSn at 1.55 Å beneath it as cut"}, "method": {"name": "r²SCAN on a slab, with HSE06 for the band edges that are marked so", "program": "dft", "known_error": "In our tests on ten faces, ionisation energies were on average 0.4 eV off in HSE06 and 0.8 in r²SCAN, and up to 1.1 and 1.7 too low (MgO), and seven faces' affinities 0.3 and 0.4 eV off on average, and up to 0.9 and 1.2; the surface energy is untested."}, "notes": ["The band edges given are the crystal's own.", "The surface stress is rough: in our test on one face of a metal, it went from 0.8 to 1.9 N/m with the mesh and the thickness.", "The cut leaves half of one plane on each side, and a face that ends in a whole plane can have very different values.", "The cut breaks 10.4 Pt–Sn (2.68 Å), 10.4 Ti–Pt (2.68 Å) and 10.4 Ti–Sn (3.09 Å) bonds per nm², for the two new faces together.", "The slab is bare and stoichiometric. A learned potential (PET-OMat) chose its cut and starting positions, from which r²SCAN relaxed it, with its middle held. A reconstruction may have been missed.", "The remaining notes are on the crystal's structure and ground state.", "In an intermetallic compound, boride, carbide or silicide of a transition metal, the gap in r²SCAN can be too wide as well as too narrow.", "With spin–orbit coupling a gap in r²SCAN is usually too narrow, so it needn't be nearer the real one than the gap without."], "caution": "Some of these results are doubtful; see the notes after them.", "structure": {"cell": {"a": 6.188}, "sites": [["Ti", "4a", 0, 0, 0], ["Pt", "4c", 0.25, 0.25, 0.25], ["Sn", "4b", 0.5, 0.5, 0.5]], "relaxed_in": "r²SCAN", "starting_structure": "a measured one from the Crystallography Open Database", "slab": {"atoms": 42, "thickness_A": 21.7, "surface_cell": {"a": 6.19, "b": 6.19, "gamma": 90.0}}}, "values": {"surface_energy_J_per_m2": 1.95, "ionisation_energy_eV": 4.71, "electron_affinity_eV": 3.73, "ionisation_energy_hse06_eV": 4.86, "electron_affinity_hse06_eV": 3.55, "work_function_eV": 4.19, "gap_at_face_eV": 0.0, "tensile_surface_stress_averaged_over_directions_N_per_m": 1.7, "outer_atoms_move_out_from_slab_middle_A": {"Pt": -0.35}}, "ground_state": {"method": "r²SCAN", "program": "dft", "energy_above_hull_meV_per_atom": 0, "magnetic_order": "none"}, "notes_on_the_results": {"notes": ["The face has states of its own at the Fermi level. Moments or a larger reconstruction could open a gap and lower the energy.", "HSE06 was run on a mesh that is coarse for a slab with no gap, so its band edges are less sure.", "The values leave out spin–orbit coupling, which takes the crystal's gap from 0.98 to 0.87 eV, and can move both band edges.", "Another cut of this face gives 2.09 J/m², as the mean of its two sides."]}, "run_times": {"this_property": ["The learned potential PET-OMat, first guess at the structure, which DFT may not use (3 atoms): 8 s on 4 vCPUs (AMD EPYC).", "The learned potential PET-OMat, screening and relaxations of candidate slabs, 3 runs (at most 128 atoms): from 40 s (1 face) to 2.4 min (7 faces) on 16 vCPUs (AMD EPYC), summing to 4.0 min.", "r²SCAN single point, 14 runs: from 4 s (3 atoms, 175 k-points) to 49 s (3 atoms, 3,510 k-points) on 4 vCPUs (AMD EPYC), summing to 4.6 min.", "r²SCAN single point, 7 runs (cell with vacuum): from 26 s (15 atoms, 169 k-points) to 92 s (30 atoms, 117 k-points) on 16 vCPUs (AMD EPYC), summing to 5.7 min.", "r²SCAN relaxation in a fixed cell, 2 runs (16 k-points, cell with vacuum, 5 steps): 11 s (12 atoms) and 18 s (15 atoms) on 4 vCPUs (AMD EPYC).", "r²SCAN relaxation in a fixed cell, 9 runs (cell with vacuum): from 17 s (18 atoms, 36 k-points, 4 steps) to 66 s (30 atoms, 54 k-points, 4 steps) on 16 vCPUs (AMD EPYC), summing to 5.4 min.", "r²SCAN single point with band energies, 4 runs (cell with vacuum): from 20 s (18 atoms, 49 k-points, bands at 16 k-points) to 94 s (42 atoms, 81 k-points, bands at 16 k-points) on 16 vCPUs (AMD EPYC), summing to 4.2 min.", "r²SCAN single point with band energies, 2 runs (3 atoms, bands at 1 k-point): 3 s (6×6×6 k-mesh) and 3 s (5×5×5 k-mesh) on 4 vCPUs (AMD EPYC).", "HSE06 single point with band energies (3 atoms, 6×6×6 k-mesh, bands at 1 k-point): 6 s on 16 vCPUs (AMD EPYC).", "HSE06 single point, 4 runs (cell with vacuum): from 51 s (12 atoms, 16 k-points) to 33 min (30 atoms, 16 k-points) on 16 vCPUs (AMD EPYC), summing to 44 min.", "Together these used 17 vCPU-hours.", "These runs were for 4 cuts of its faces together."]}}